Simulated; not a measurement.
{"formula": "Rb2CdCl4", "space_group": "I4/mmm", "property": "infrared spectrum", "method": {"name": "r²SCAN+rVV10, from the harmonic vibrations at Γ and the Born charges, with the response to a field in r²SCAN", "program": "dft", "known_error": "In our tests of r²SCAN on 200 measured infrared and Raman lines of 41 crystals, half of the frequencies were within 1.6% and nine in ten within 7%, soft ones worst, but no intensity was compared with a measurement."}, "notes": ["By symmetry, the optical modes are 2A1g + 2Eg, seen in Raman spectra alone; 3A2u + 4Eu, seen in infrared spectra alone; and B2u, seen in neither.", "Only a few kinds of bond are examined in naming a mode's motion, so it may also stretch others.", "The lines are at their harmonic, transverse frequencies. Stability away from Γ wasn't calculated. Intensities are areas, averaged over directions and for a mole of the formula as it's written. A relative one has the largest as 100, and is null where symmetry forbids the line. Brackets give the direction of the field that is absorbed. Only the main shares of the kinetic energy are given.", "The remaining notes are on the crystal's structure and ground state.", "The gap of a halide in r²SCAN+rVV10 is typically 25 to 35% too narrow, by our tests."], "caution": "The crystal's structure or ground state is in some doubt; see the notes after the results.", "structure": {"cell": {"a": 5.17, "c": 16.116}, "sites": [["Rb", "4e", 0, 0, 0.3605], ["Cd", "2a", 0, 0, 0], ["Cl", "4c", 0, 0.5, 0], ["Cl", "4e", 0, 0, 0.1613]], "relaxed_in": "r²SCAN+rVV10", "starting_structure": "a calculated one from the Materials Project"}, "values": {"infrared_active_lines": 7, "strongest_line_cm-1": 272, "its_intensity_km_per_mol": 227, "total_intensity_km_per_mol": 807, "highest_polar_longitudinal_frequency_cm-1": 293, "lines": [{"frequency_cm-1": 44, "symmetry": "Eu (⊥ c)", "relative_intensity": 34, "raman_active": false, "kinetic_energy": "Rb 49%, Cl 35%, Cd 17%"}, {"frequency_cm-1": 47, "symmetry": "Eg", "relative_intensity": null, "raman_active": true, "kinetic_energy": "Rb 100%"}, {"frequency_cm-1": 78, "symmetry": "Eg", "relative_intensity": null, "raman_active": true, "kinetic_energy": "Cl 100%"}, {"frequency_cm-1": 81, "symmetry": "Eu (⊥ c)", "relative_intensity": 38, "raman_active": false, "kinetic_energy": "Cl 58%, Cd 39%"}, {"frequency_cm-1": 93, "symmetry": "A2u (∥ c)", "relative_intensity": 5, "raman_active": false, "kinetic_energy": "Rb 51%, Cd 43%"}, {"frequency_cm-1": 94, "symmetry": "A1g", "relative_intensity": null, "raman_active": true, "kinetic_energy": "Rb 100%"}, {"frequency_cm-1": 98, "symmetry": "B2u", "relative_intensity": null, "raman_active": false, "kinetic_energy": "Cl 100%"}, {"frequency_cm-1": 104, "symmetry": "Eu (⊥ c)", "relative_intensity": 74, "raman_active": false, "kinetic_energy": "Cl 86%"}, {"frequency_cm-1": 117, "symmetry": "A2u (∥ c)", "relative_intensity": 38, "raman_active": false, "kinetic_energy": "Cl 78%"}, {"frequency_cm-1": 213, "symmetry": "A1g", "relative_intensity": null, "raman_active": true, "kinetic_energy": "Cl 100%", "motion": "stretches Cd–Cl"}, {"frequency_cm-1": 219, "symmetry": "A2u (∥ c)", "relative_intensity": 66, "raman_active": false, "kinetic_energy": "Cl 82%, Cd 17%", "motion": "stretches Cd–Cl"}, {"frequency_cm-1": 272, "symmetry": "Eu (⊥ c)", "relative_intensity": 100, "raman_active": false, "kinetic_energy": "Cl 88%", "motion": "stretches Cd–Cl"}]}, "ground_state": {"method": "r²SCAN+rVV10", "program": "dft", "energy_above_hull_meV_per_atom": 16, "magnetic_order": "none"}, "notes_on_the_results": {"notes": ["The Born charges, as means over directions and each element's atoms, are 1.22 for Rb, 2.43 for Cd and −1.21 for Cl. A line's dipole needn't follow from the mean Born charges, since their principal values run from −2.01 to −0.74 for Cl.", "The remaining notes are on the crystal's structure and ground state.", "Learned potentials relaxed some other structures of this formula and put them higher, and DFT didn't calculate them, so one may still be lower."]}, "run_times": {"this_property": ["r²SCAN+rVV10 finite-difference Γ-point phonons with their ground state (7 atoms, 75 k-points): 20 s on 16 vCPUs (AMD EPYC).", "r²SCAN DFPT permittivity and Born charges with their ground state (7 atoms, 75 k-points, further k-points of its own for the field's response): 25 s on 4 vCPUs (AMD EPYC).", "Together these used 7.0 vCPU-minutes."]}}